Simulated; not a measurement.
{"material": "LaSn₃ on InAlP₂(001)", "family": "metallic compounds on III–V and II–VI semiconductors", "design": {"semiconductor": "InAlP2", "face": "(001)", "contact": "LaSn3"}, "name": "LaSn₃ on InAlP₂(001)", "semiconductor": "InAlP2", "semiconductor_face": "(001)", "contact": "LaSn3", "contact_structure": "relaxed from COD 5910073", "contact_space_group": "Pm-3m", "spin": "none, so any magnetic order is left out", "terminating_element": null, "segregated_element": null, "method": "Periodic cells of alternating semiconductor and contact, each with two interfaces and its own orientation of the contact, which takes the strain. The learned potential PET-MAD chose each cell's endings and arrangement. Our DFT code then relaxed all but the semiconductor's middle in r²SCAN (PAW, 480 eV). A barrier joins r²SCAN's Fermi level to the bulk's HSE06 band edges through the electrostatic potential in that middle, with spin–orbit coupling in the valence edge. It and the interface energy are means of the cell's two interfaces. The interface energy is against the bulk semiconductor and the strained contact, whose strain energy is the learned potential's, at the chemical potentials given, which are in the middle of any range that is left free, and against the pure element for any added atoms. That with no reservoir has each cell at the potentials that favour it least, of those that the two crystals allow with the difference between the two mixed elements held as given. A relaxation has settled once its forces are under 0.12 eV/Å and the next step promises under 0.03 eV, or once they are under 0.35 eV/Å and two steps have gained under 0.03 eV.", "check_against_measurements": {"summary": "This method failed its comparison with measurements on such contacts. Against 47 published barriers of cleanly laid contacts on III–V crystals, nearly all pure metals and two on an antimony-covered face, it was 0.30 eV off (root mean square), and 0.19 eV too low on average. The difference between two contacts on one crystal was 0.22 eV off, which is worse than the 0.17 eV of predicting none, though the difference between two semiconductors under one metal did beat that. These compounds, the ordered alloys and interface energies are unchecked. So these values are this method's, and aren't known to be a real contact's.", "properties": {}}, "notes": ["every interface is clean and at 0 K; the search lets the outer 3 to 4 Å of each crystal mix, which for a reactive metal can take up most or all of the contact, as that may be only 11 Å thick", "the search is short and can miss the lowest arrangement, and the barriers have no image lowering or band bending", "the k-mesh is shifted to leave out the zone's centre, so states at a band's very edge aren't sampled; a negative barrier means that the Fermi level lies in the band, and its size is rough", "VASP supplied the band edges' small steps from the k-mesh to the true extrema, and the spin–orbit shift", "the two mixed elements' chemical potentials differ as the energies of formation of InP and AlP do, or as nearly as the contact allows", "InAlP₂ is an ordered crystal, which stands for the alloy with equal parts"], "caution": "Some of these results are doubtful; see the notes after them.", "electron_barrier_eV": 0.76, "hole_barrier_eV": 1.47, "hse06_band_gap_eV": 2.23, "interface_energy_J_per_m2": -0.02, "interface_energy_with_no_reservoir_J_per_m2": 0.84, "values_are": "means over the cells", "cells_without_a_result": 0, "barrier_standard_error_eV": 0.15, "barrier_standard_error_is": "from these cells' scatter", "chemical_potentials_against_the_elements_eV": {"In": -0.36, "Al": -1.1, "P": -0.36, "La": -1.31, "Sn": -0.44}, "cells": [{"contact_face": "(110)", "contact_strains_percent": [2.4, -3.5], "area_angstrom2": 96.6, "formula": "Al24In24La18P54Sn36", "electron_barrier_eV": 0.91, "hole_barrier_eV": 1.32, "interface_energy_J_per_m2": -0.0, "rough_electron_barriers_at_the_semiconductors_upper_and_lower_faces_from_the_field_in_its_middle_eV": [0.77, 1.05], "k_mesh": [4, 2, 1], "largest_force_eV_per_angstrom": 0.065, "relaxation_settled": true, "thickest_mixed_layer_angstrom": 0.0, "contact_atoms": 54, "contact_atoms_over_3.6_angstrom_from_the_semiconductors": 42, "structure_from_the_learned_potential": {"lattice_angstrom": [[8.024, 0.0, 0.0], [0.0, 12.035, 0.0], [-0.662, -0.248, 40.261]], "species": ["Sn", "Sn", "Sn", "Sn", "Sn", "Sn", "La", "La", "Sn", "La", "La", "P", "P", "P", "P", "P", "P", "In", "In", "In", "In", "In", "In", "P", "P", "P", "P", "P", "P", "Al", "Al", "Al", "Al", "Al", "Al", "P", "P", "P", "P", "P", "P", "In", "In", "In", "In", "In", "In", "P", "P", "P", "P", "P", "P", "Al", "Al", "Al", "Al", "Al", "Al", "P", "P", "P", "P", "P", "P", "In", "In", "In", "In", "In", "In", "P", "P", "P", "P", "P", "P", "Al", "Al", "Al", "Al", "Al", "Al", "P", "P", "P", "P", "P", "P", "In", "In", "In", "In", "In", "In", "P", "P", "P", "P", "P", "P", "Al", "Al", "Al", "Al", "Al", "Al", "P", "P", "P", "P", "P", "P", "La", "La", "Sn", "La", "La", "La", "Sn", "Sn", "Sn", "Sn", "Sn", "Sn", "Sn", "La", "La", "La", "Sn", "Sn", "Sn", "Sn", "Sn", "Sn", "Sn", "Sn", "Sn", "La", "La", "La", "Sn", "Sn", "Sn", "Sn", "Sn", "Sn", "Sn", "Sn", "Sn", "La", "La", "La", "Sn", "Sn", "Sn"], "cartesian_positions_angstrom": [[2.484, 0.939, -15.077], [5.48, 3.112, -15.065], [2.662, 7.131, -15.057], [5.267, 8.967, -15.037], [7.978, 10.952, -14.634], [7.935, 5.139, -14.624], [2.942, 10.168, -13.138], [4.908, 5.918, -13.067], [7.991, 8.022, -13.038], [8.02, 2.013, -12.885], [4.01, 1.998, -12.397], [2.049, 3.965, -11.601], [5.999, 0.076, -11.593], [2.072, 7.984, -11.472], [5.945, 8.056, -11.436], [6.116, 3.901, -11.377], [1.899, 0.135, -11.356], [6.019, 10.159, -9.954], [2.0, 5.911, -9.948], [1.937, 10.07, -9.835], [6.096, 5.977, -9.824], [6.058, 1.915, -9.738], [1.975, 2.129, -9.732], [4.014, 10.042, -8.348], [4.011, 6.015, -8.345], [7.966, 10.04, -8.302], [0.063, 6.017, -8.293], [4.017, 2.013, -8.24], [0.003, 2.016, -8.188], [4.015, 8.03, -7.04], [8.026, 8.033, -7.002], [4.005, 12.013, -6.995], [4.024, 4.046, -6.992], [0.006, 12.013, -6.96], [8.027, 4.045, -6.951], [6.011, -0.005, -5.692], [6.018, 4.023, -5.684], [6.013, 8.018, -5.712], [2.013, -0.011, -5.686], [2.022, 4.016, -5.688], [2.017, 8.03, -5.713], [6.018, 10.03, -4.14], [6.018, 2.006, -4.14], [6.018, 6.018, -4.14], [2.006, 10.03, -4.14], [2.006, 2.006, -4.14], [2.006, 6.018, -4.14], [0.0, 10.03, -2.588], [0.0, 2.006, -2.588], [0.0, 6.018, -2.588], [4.012, 10.03, -2.588], [4.012, 2.006, -2.588], [4.012, 6.018, -2.588], [0.0, 0.0, -1.294], [0.0, 4.012, -1.294], [0.0, 8.024, -1.294], [4.012, 12.035, -1.294], [4.012, 4.012, -1.294], [4.012, 8.024, -1.294], [6.018, 0.0, 0.0], [6.018, 4.012, 0.0], [6.018, 8.024, 0.0], [2.006, 0.0, 0.0], [2.006, 4.012, 0.0], [2.006, 8.024, 0.0], [6.018, 10.03, 1.552], [6.018, 2.006, 1.552], [6.018, 6.018, 1.552], [2.006, 10.03, 1.552], [2.006, 2.006, 1.552], [2.006, 6.018, 1.552], [0.0, 10.03, 3.104], [0.0, 2.006, 3.104], [0.0, 6.018, 3.104], [4.012, 10.03, 3.104], [4.012, 2.006, 3.104], [4.012, 6.018, 3.104], [0.0, 0.0, 4.398], [0.0, 4.012, 4.398], [0.0, 8.024, 4.398], [4.012, 12.035, 4.398], [4.012, 4.012, 4.398], [4.012, 8.024, 4.398], [6.012, 0.003, 5.7], [6.02, 4.004, 5.707], [6.025, 8.003, 5.688], [2.01, 0.005, 5.703], [2.004, 4.036, 5.705], [2.0, 7.986, 5.7], [6.001, 10.014, 7.208], [1.989, 10.007, 7.204], [6.063, 6.012, 7.252], [1.999, 2.033, 7.232], [5.978, 2.002, 7.259], [2.005, 6.011, 7.304], [3.997, 9.939, 8.748], [8.004, 10.037, 8.748], [4.062, 6.028, 8.797], [8.013, 1.988, 8.771], [3.967, 2.007, 8.853], [0.002, 6.008, 8.913], [3.864, 11.909, 9.996], [8.02, 12.013, 10.061], [4.163, 4.068, 10.104], [0.073, 8.127, 10.112], [7.974, 3.915, 10.13], [4.042, 8.005, 10.151], [5.953, 0.123, 11.261], [2.083, 4.053, 11.445], [1.877, 11.963, 11.466], [2.094, 7.941, 11.493], [6.044, 8.008, 11.524], [6.05, 3.946, 11.632], [3.799, 1.753, 12.488], [0.122, 6.113, 12.555], [5.447, 10.226, 12.873], [4.308, 5.952, 13.365], [7.506, 1.622, 13.454], [2.075, 9.907, 13.654], [1.853, 3.801, 14.071], [7.276, 10.669, 15.175], [4.799, 2.8, 15.418], [7.107, 4.783, 15.402], [2.018, 0.756, 15.405], [1.883, 6.823, 15.424], [4.56, 8.658, 15.437], [7.265, 7.796, 17.066], [1.974, 3.783, 17.295], [4.703, 11.752, 17.002], [1.956, 9.796, 17.012], [4.536, 5.816, 16.929], [7.403, 1.677, 16.91], [1.897, 6.796, 18.747], [4.69, 2.714, 18.7], [7.319, 10.778, 18.718], [7.257, 4.762, 18.717], [2.031, 0.73, 18.682], [4.575, 8.77, 18.675], [4.616, 5.777, 20.394], [7.345, 1.737, 20.374], [1.96, 9.802, 20.415], [7.287, 7.794, 20.41], [1.949, 3.787, 20.522], [4.668, 11.757, 20.356], [7.307, 4.764, 22.085], [2.0, 0.794, 22.075], [4.618, 8.768, 22.077], [4.626, 2.754, 22.071], [7.297, 10.769, 22.042], [1.946, 6.787, 22.06], [1.926, 3.832, 23.788], [4.677, 11.76, 23.692], [7.303, 7.787, 23.741], [4.706, 5.742, 23.802], [7.321, 1.757, 23.79], [1.871, 9.861, 23.778]]}, "structure_relaxed_in_r2scan": {"lattice_angstrom": [[8.024, 0.0, 0.0], [0.0, 12.035, 0.0], [-0.622, -0.396, 40.456]], "species": ["Sn", "Sn", "Sn", "Sn", "Sn", "Sn", "La", "La", "Sn", "La", "La", "P", "P", "P", "P", "P", "P", "In", "In", "In", "In", "In", "In", "P", "P", "P", "P", "P", "P", "Al", "Al", "Al", "Al", "Al", "Al", "P", "P", "P", "P", "P", "P", "In", "In", "In", "In", "In", "In", "P", "P", "P", "P", "P", "P", "Al", "Al", "Al", "Al", "Al", "Al", "P", "P", "P", "P", "P", "P", "In", "In", "In", "In", "In", "In", "P", "P", "P", "P", "P", "P", "Al", "Al", "Al", "Al", "Al", "Al", "P", "P", "P", "P", "P", "P", "In", "In", "In", "In", "In", "In", "P", "P", "P", "P", "P", "P", "Al", "Al", "Al", "Al", "Al", "Al", "P", "P", "P", "P", "P", "P", "La", "La", "Sn", "La", "La", "La", "Sn", "Sn", "Sn", "Sn", "Sn", "Sn", "Sn", "La", "La", "La", "Sn", "Sn", "Sn", "Sn", "Sn", "Sn", "Sn", "Sn", "Sn", "La", "La", "La", "Sn", "Sn", "Sn", "Sn", "Sn", "Sn", "Sn", "Sn", "Sn", "La", "La", "La", "Sn", "Sn", "Sn"], "cartesian_positions_angstrom": [[2.49, 1.07, -15.139], [5.483, 3.35, -15.005], [2.779, 7.271, -15.211], [5.229, 9.084, -15.061], [8.024, 11.255, -14.967], [7.893, 5.248, -14.667], [2.651, 10.138, -13.34], [4.2, 5.9, -12.658], [7.969, 7.9, -13.066], [8.034, 2.048, -12.922], [4.029, 1.93, -12.413], [2.058, 3.945, -11.53], [6.063, 0.099, -11.572], [2.073, 7.932, -11.452], [5.939, 7.956, -11.477], [6.074, 3.91, -11.433], [1.911, 0.108, -11.388], [6.029, 10.107, -10.051], [1.961, 5.898, -9.866], [1.965, 10.046, -9.855], [6.152, 5.943, -9.841], [6.068, 1.937, -9.757], [2.0, 2.067, -9.717], [4.048, 10.03, -8.382], [4.042, 5.997, -8.355], [7.964, 10.024, -8.342], [0.047, 6.002, -8.238], [4.04, 1.998, -8.223], [0.009, 2.008, -8.196], [4.026, 8.025, -7.063], [8.03, 8.051, -6.999], [4.016, 11.989, -7.005], [4.033, 4.033, -6.994], [0.006, 11.99, -6.983], [8.036, 4.013, -6.932], [6.018, -0.009, -5.689], [6.02, 4.018, -5.672], [6.014, 8.021, -5.707], [2.014, -0.014, -5.69], [2.033, 4.014, -5.677], [2.027, 8.028, -5.713], [6.018, 10.03, -4.14], [6.018, 2.006, -4.14], [6.018, 6.018, -4.14], [2.006, 10.03, -4.14], [2.006, 2.006, -4.14], [2.006, 6.018, -4.14], [0.0, 10.03, -2.588], [0.0, 2.006, -2.588], [0.0, 6.018, -2.588], [4.012, 10.03, -2.588], [4.012, 2.006, -2.588], [4.012, 6.018, -2.588], [0.0, 0.0, -1.294], [0.0, 4.012, -1.294], [0.0, 8.024, -1.294], [4.012, 12.035, -1.294], [4.012, 4.012, -1.294], [4.012, 8.024, -1.294], [6.018, 0.0, 0.0], [6.018, 4.012, 0.0], [6.018, 8.024, 0.0], [2.006, 0.0, 0.0], [2.006, 4.012, 0.0], [2.006, 8.024, 0.0], [6.018, 10.03, 1.552], [6.018, 2.006, 1.552], [6.018, 6.018, 1.552], [2.006, 10.03, 1.552], [2.006, 2.006, 1.552], [2.006, 6.018, 1.552], [0.0, 10.03, 3.104], [0.0, 2.006, 3.104], [0.0, 6.018, 3.104], [4.012, 10.03, 3.104], [4.012, 2.006, 3.104], [4.012, 6.018, 3.104], [0.0, 0.0, 4.398], [0.0, 4.012, 4.398], [0.0, 8.024, 4.398], [4.012, 12.035, 4.398], [4.012, 4.012, 4.398], [4.012, 8.024, 4.398], [6.007, 0.012, 5.686], [6.014, 4.004, 5.705], [6.021, 8.003, 5.688], [2.009, 0.013, 5.701], [2.002, 4.026, 5.702], [1.997, 7.994, 5.706], [5.988, 10.027, 7.193], [1.988, 10.02, 7.213], [6.031, 6.008, 7.255], [2.004, 2.03, 7.25], [5.965, 1.998, 7.26], [1.973, 6.001, 7.299], [4.0, 9.962, 8.746], [7.984, 10.077, 8.729], [4.024, 6.04, 8.789], [7.998, 1.962, 8.759], [3.975, 2.018, 8.859], [-0.032, 5.995, 8.886], [3.901, 11.924, 10.01], [8.024, 12.024, 10.097], [4.091, 4.096, 10.11], [-0.001, 8.143, 10.034], [7.924, 3.883, 10.1], [3.991, 8.015, 10.132], [5.968, 0.142, 11.335], [1.994, 4.005, 11.404], [1.924, 11.96, 11.462], [1.998, 7.997, 11.399], [5.996, 7.971, 11.47], [6.01, 3.958, 11.616], [3.776, 1.777, 12.54], [0.141, 6.176, 12.478], [5.602, 10.148, 12.888], [4.574, 5.873, 13.619], [7.484, 1.772, 13.563], [2.1, 9.889, 13.635], [1.93, 3.924, 14.049], [7.324, 10.769, 15.24], [4.833, 2.814, 15.54], [7.264, 4.798, 15.478], [2.01, 0.739, 15.448], [1.946, 6.811, 15.396], [4.614, 8.675, 15.471], [7.328, 7.79, 17.097], [2.001, 3.745, 17.363], [4.718, 11.772, 17.089], [2.021, 9.788, 17.034], [4.59, 5.779, 17.054], [7.404, 1.747, 17.025], [1.952, 6.776, 18.801], [4.718, 2.721, 18.806], [7.343, 10.745, 18.769], [7.308, 4.794, 18.828], [2.031, 0.731, 18.767], [4.625, 8.796, 18.706], [4.648, 5.786, 20.484], [7.37, 1.745, 20.469], [2.011, 9.795, 20.436], [7.337, 7.788, 20.486], [1.967, 3.806, 20.614], [4.716, 11.746, 20.458], [7.342, 4.836, 22.168], [2.033, 0.828, 22.208], [4.679, 8.785, 22.173], [4.668, 2.779, 22.282], [7.353, 10.761, 22.122], [1.984, 6.769, 22.154], [1.939, 3.846, 23.912], [4.703, 11.768, 23.789], [7.372, 7.826, 23.876], [4.78, 5.753, 24.03], [7.354, 1.754, 23.919], [1.987, 9.823, 23.794]]}}, {"contact_face": "(100)", "contact_strains_percent": [-6.5, -6.5], "area_angstrom2": 80.5, "formula": "Al20In20La17P44Sn34", "electron_barrier_eV": 0.61, "hole_barrier_eV": 1.62, "interface_energy_J_per_m2": -0.04, "rough_electron_barriers_at_the_semiconductors_upper_and_lower_faces_from_the_field_in_its_middle_eV": [0.45, 0.77], "k_mesh": [4, 4, 1], "largest_force_eV_per_angstrom": 0.058, "relaxation_settled": true, "thickest_mixed_layer_angstrom": 0.0, "contact_atoms": 51, "contact_atoms_over_3.6_angstrom_from_the_semiconductors": 40, "structure_from_the_learned_potential": {"lattice_angstrom": [[4.012, 8.024, 0.0], [-8.024, 4.012, 0.0], [-0.991, 4.997, 41.614]], "species": ["Sn", "Sn", "Sn", "Sn", "Sn", "Sn", "Sn", "Sn", "Sn", "La", "La", "La", "La", "P", "P", "P", "P", "P", "In", "In", "In", "In", "In", "P", "P", "P", "P", "P", "Al", "Al", "Al", "Al", "Al", "P", "P", "P", "P", "P", "In", "In", "In", "In", "In", "P", "P", "P", "P", "P", "Al", "Al", "Al", "Al", "Al", "P", "P", "P", "P", "P", "In", "In", "In", "In", "In", "P", "P", "P", "P", "P", "Al", "Al", "Al", "Al", "Al", "P", "P", "P", "P", "P", "In", "In", "In", "In", "In", "P", "P", "P", "P", "P", "Al", "Al", "Al", "Al", "Al", "P", "P", "P", "P", "Sn", "La", "La", "La", "La", "La", "Sn", "Sn", "Sn", "Sn", "Sn", "Sn", "Sn", "Sn", "Sn", "Sn", "Sn", "Sn", "La", "La", "La", "La", "Sn", "Sn", "Sn", "Sn", "Sn", "Sn", "Sn", "Sn", "Sn", "Sn", "Sn", "Sn", "La", "La", "La", "La"], "cartesian_positions_angstrom": [[-1.13, 2.034, -15.66], [1.158, 6.067, -15.662], [-6.1, 7.162, -15.668], [-5.078, 4.006, -15.638], [-1.895, 4.953, -15.666], [-2.916, 8.108, -15.633], [-3.954, 11.15, -15.613], [-0.034, 8.986, -15.604], [-3.993, 6.062, -13.499], [-7.289, 5.425, -13.086], [-3.31, 2.882, -13.057], [-0.696, 6.684, -13.078], [-4.691, 9.248, -13.048], [2.016, 8.039, -11.752], [-5.626, 3.892, -11.405], [-2.425, 8.143, -11.395], [-1.103, 4.051, -11.374], [1.143, 4.004, -11.365], [-1.888, 1.869, -9.878], [-6.01, 5.925, -9.848], [1.9, 6.194, -9.872], [-2.011, 6.117, -9.846], [-2.004, 10.032, -9.778], [-3.934, 1.995, -8.325], [-4.081, 10.053, -8.32], [-4.01, 6.022, -8.312], [0.035, 1.951, -8.251], [-0.028, 6.086, -8.254], [-4.03, 8.045, -7.013], [-3.987, 4.002, -7.012], [0.005, 4.019, -7.017], [0.013, 8.065, -6.955], [-4.018, 12.008, -6.953], [-5.994, 3.995, -5.709], [2.0, 4.008, -5.711], [2.009, 8.024, -5.67], [-1.992, 4.015, -5.712], [-2.021, 8.04, -5.711], [-2.006, 10.03, -4.14], [-6.018, 6.018, -4.14], [2.006, 6.018, -4.14], [-2.006, 2.006, -4.14], [-2.006, 6.018, -4.14], [0.0, 10.03, -2.588], [-4.012, 6.018, -2.588], [-4.012, 10.03, -2.588], [0.0, 2.006, -2.588], [0.0, 6.018, -2.588], [-4.012, 4.012, -1.294], [-4.012, 8.024, -1.294], [0.0, 0.0, -1.294], [0.0, 4.012, -1.294], [0.0, 8.024, -1.294], [-6.018, 4.012, 0.0], [2.006, 4.012, 0.0], [2.006, 8.024, 0.0], [-2.006, 4.012, 0.0], [-2.006, 8.024, 0.0], [-2.006, 10.03, 1.552], [-6.018, 6.018, 1.552], [2.006, 6.018, 1.552], [-2.006, 2.006, 1.552], [-2.006, 6.018, 1.552], [0.0, 10.03, 3.104], [-4.012, 6.018, 3.104], [-4.012, 10.03, 3.104], [0.0, 2.006, 3.104], [0.0, 6.018, 3.104], [-4.012, 4.012, 4.398], [-4.012, 8.024, 4.398], [0.0, 0.0, 4.398], [0.0, 4.012, 4.398], [0.0, 8.024, 4.398], [-6.017, 4.006, 5.712], [2.004, 3.977, 5.706], [2.009, 8.012, 5.696], [-2.009, 4.013, 5.698], [-2.003, 8.044, 5.708], [-2.008, 2.002, 7.229], [2.001, 5.997, 7.223], [-2.01, 6.028, 7.228], [-2.009, 10.041, 7.275], [-6.024, 5.995, 7.274], [-0.002, 5.997, 8.798], [0.021, 10.004, 8.825], [-0.027, 1.994, 8.825], [-4.044, 10.024, 8.82], [-3.991, 5.993, 8.825], [-4.016, 8.012, 10.082], [0.041, 4.012, 10.094], [-0.038, 7.982, 10.088], [-3.872, 3.983, 10.102], [3.866, 8.016, 10.105], [-2.017, 8.021, 11.536], [-6.009, 7.993, 11.55], [-1.923, 4.002, 11.552], [1.927, 7.992, 11.554], [-6.028, 3.997, 11.721], [-3.827, 5.996, 12.763], [-4.195, 10.004, 12.803], [-0.025, 2.12, 12.812], [0.007, 9.881, 12.783], [0.004, 6.009, 13.019], [-2.06, 6.974, 15.52], [-0.859, 3.954, 15.574], [2.087, 5.139, 15.583], [0.913, 8.127, 15.566], [-5.274, 6.106, 15.629], [-2.701, 10.007, 15.666], [-0.015, 0.749, 15.686], [-3.954, 3.3, 15.614], [-0.974, 9.044, 18.099], [3.028, 7.029, 18.007], [-2.975, 5.051, 17.872], [1.019, 3.033, 18.072], [0.014, 6.043, 18.295], [-3.987, 8.035, 18.3], [-1.989, 2.034, 18.304], [-5.978, 4.033, 18.377], [1.059, 8.031, 20.821], [-3.02, 10.054, 20.824], [-1.007, 4.058, 20.797], [-4.949, 6.03, 20.812], [-1.984, 7.034, 20.834], [2.041, 5.072, 20.793], [-3.966, 3.029, 20.84], [0.003, 0.992, 20.796], [-0.976, 9.05, 23.172], [3.034, 7.046, 23.705], [-2.986, 5.042, 23.523], [1.025, 3.037, 23.017], [0.034, 6.041, 23.408], [-4.018, 8.053, 23.398], [-1.951, 2.03, 23.394], [-6.005, 4.039, 23.403]]}, "structure_relaxed_in_r2scan": {"lattice_angstrom": [[4.012, 8.024, 0.0], [-8.024, 4.012, 0.0], [-0.997, 5.0, 41.689]], "species": ["Sn", "Sn", "Sn", "Sn", "Sn", "Sn", "Sn", "Sn", "Sn", "La", "La", "La", "La", "P", "P", "P", "P", "P", "In", "In", "In", "In", "In", "P", "P", "P", "P", "P", "Al", "Al", "Al", "Al", "Al", "P", "P", "P", "P", "P", "In", "In", "In", "In", "In", "P", "P", "P", "P", "P", "Al", "Al", "Al", "Al", "Al", "P", "P", "P", "P", "P", "In", "In", "In", "In", "In", "P", "P", "P", "P", "P", "Al", "Al", "Al", "Al", "Al", "P", "P", "P", "P", "P", "In", "In", "In", "In", "In", "P", "P", "P", "P", "P", "Al", "Al", "Al", "Al", "Al", "P", "P", "P", "P", "Sn", "La", "La", "La", "La", "La", "Sn", "Sn", "Sn", "Sn", "Sn", "Sn", "Sn", "Sn", "Sn", "Sn", "Sn", "Sn", "La", "La", "La", "La", "Sn", "Sn", "Sn", "Sn", "Sn", "Sn", "Sn", "Sn", "Sn", "Sn", "Sn", "Sn", "La", "La", "La", "La"], "cartesian_positions_angstrom": [[-1.141, 1.979, -15.674], [1.165, 6.122, -15.659], [-6.08, 7.176, -15.681], [-5.086, 4.024, -15.651], [-1.909, 4.936, -15.675], [-2.908, 8.087, -15.642], [-3.993, 11.154, -15.644], [0.003, 8.974, -15.636], [-4.0, 6.051, -13.58], [-7.268, 5.425, -13.114], [-3.315, 2.914, -13.089], [-0.73, 6.674, -13.099], [-4.682, 9.212, -13.08], [2.007, 8.033, -11.75], [-5.595, 3.9, -11.377], [-2.466, 8.125, -11.358], [-1.1, 4.057, -11.358], [1.138, 3.984, -11.345], [-1.901, 1.866, -9.892], [-5.999, 5.92, -9.844], [1.91, 6.176, -9.884], [-2.021, 6.107, -9.84], [-2.006, 10.029, -9.781], [-3.94, 1.996, -8.307], [-4.08, 10.045, -8.3], [-4.012, 6.015, -8.282], [0.028, 1.952, -8.256], [-0.024, 6.078, -8.255], [-4.026, 8.041, -7.006], [-3.996, 3.994, -7.003], [0.002, 4.014, -7.016], [0.013, 8.061, -6.962], [-4.023, 12.005, -6.96], [-6.006, 4.0, -5.694], [1.999, 4.008, -5.697], [2.006, 8.025, -5.658], [-1.996, 4.016, -5.697], [-2.017, 8.037, -5.695], [-2.006, 10.03, -4.14], [-6.018, 6.018, -4.14], [2.006, 6.018, -4.14], [-2.006, 2.006, -4.14], [-2.006, 6.018, -4.14], [0.0, 10.03, -2.588], [-4.012, 6.018, -2.588], [-4.012, 10.03, -2.588], [0.0, 2.006, -2.588], [0.0, 6.018, -2.588], [-4.012, 4.012, -1.294], [-4.012, 8.024, -1.294], [0.0, 0.0, -1.294], [0.0, 4.012, -1.294], [0.0, 8.024, -1.294], [-6.018, 4.012, 0.0], [2.006, 4.012, 0.0], [2.006, 8.024, 0.0], [-2.006, 4.012, 0.0], [-2.006, 8.024, 0.0], [-2.006, 10.03, 1.552], [-6.018, 6.018, 1.552], [2.006, 6.018, 1.552], [-2.006, 2.006, 1.552], [-2.006, 6.018, 1.552], [0.0, 10.03, 3.104], [-4.012, 6.018, 3.104], [-4.012, 10.03, 3.104], [0.0, 2.006, 3.104], [0.0, 6.018, 3.104], [-4.012, 4.012, 4.398], [-4.012, 8.024, 4.398], [0.0, 0.0, 4.398], [0.0, 4.012, 4.398], [0.0, 8.024, 4.398], [-6.018, 4.006, 5.706], [2.002, 3.98, 5.698], [2.009, 8.01, 5.689], [-2.009, 4.017, 5.688], [-2.002, 8.046, 5.699], [-2.006, 2.001, 7.225], [2.004, 5.993, 7.229], [-2.002, 6.032, 7.23], [-2.004, 10.041, 7.284], [-6.02, 5.994, 7.28], [0.002, 6.006, 8.79], [0.029, 10.005, 8.807], [-0.028, 2.01, 8.804], [-4.04, 10.016, 8.803], [-3.984, 6.009, 8.799], [-4.012, 8.009, 10.08], [0.031, 4.022, 10.086], [-0.025, 7.988, 10.085], [-3.853, 3.996, 10.069], [3.857, 8.02, 10.068], [-2.008, 8.02, 11.517], [-6.011, 8.0, 11.523], [-1.936, 4.013, 11.527], [1.946, 8.0, 11.531], [-6.016, 4.007, 11.691], [-3.826, 5.994, 12.798], [-4.173, 10.014, 12.783], [-0.013, 2.128, 12.801], [0.013, 9.89, 12.791], [0.016, 6.015, 13.021], [-2.06, 6.962, 15.531], [-0.892, 3.952, 15.571], [2.105, 5.144, 15.575], [0.926, 8.13, 15.568], [-5.248, 6.106, 15.689], [-2.747, 9.995, 15.673], [-0.021, 0.771, 15.669], [-3.972, 3.294, 15.612], [-0.981, 9.044, 18.107], [3.017, 7.036, 17.943], [-2.984, 5.049, 17.844], [1.017, 3.037, 18.148], [0.017, 6.045, 18.267], [-3.99, 8.048, 18.299], [-1.991, 2.032, 18.277], [-6.0, 4.03, 18.383], [0.996, 8.057, 20.838], [-2.972, 10.032, 20.859], [-0.969, 4.038, 20.803], [-5.0, 6.053, 20.821], [-2.005, 6.996, 20.841], [2.051, 5.11, 20.839], [-3.961, 3.056, 20.846], [-0.02, 0.976, 20.846], [-0.973, 9.046, 23.227], [3.035, 7.048, 23.793], [-2.984, 5.044, 23.508], [1.023, 3.03, 23.048], [0.035, 6.042, 23.443], [-4.013, 8.054, 23.422], [-1.958, 2.026, 23.429], [-5.998, 4.027, 23.444]]}}], "notes_on_the_results": {"notes": ["in cells 1 and 2 the two interfaces together are rich in the semiconductor's anions, as the search could choose among a face's endings and add atoms; a real contact with fewer to draw on could have another barrier", "a negative interface energy may mean that the two crystals gain by reacting, or may come from where a free chemical potential was put in its range. The barrier is that of the arrangements found, and another search could give a different one", "the search could add or remove atoms at the chemical potentials given, as if from a reservoir, and the interface energy includes what that gained; had the two crystals been their only source, with pure elements left over or the alloy's proportions shifted, the same cells would give 0.84 J/m², or less if those elements reacted in turn", "along (001) this ordered alloy is a stack of pure planes, and the search tried only three of each face's four endings, so which parent compound's layer meets the contact, and a surplus of up to a plane, may come from that limit or from only a slight preference"]}, "run_times": ["structure search with the learned potential PET-MAD, 2 runs (135 to 156 atoms): 601 to 663 s each on 16 vCPUs (AMD EPYC, Intel Xeon).", "r²SCAN relaxation in our DFT code, 2 runs (135 to 156 atoms): 151 to 382 s each on 16 vCPUs (AMD EPYC).", "r²SCAN single point in our DFT code (156 atoms): 665 s on 16 vCPUs (AMD EPYC).", "r²SCAN single point in our DFT code (135 atoms): 280 s on 16 vCPUs (AMD EPYC)."]}